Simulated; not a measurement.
{"formula": "MnAl2TeO8", "space_group": "Cmmm", "property": "dielectric response", "method": {"name": "r²SCAN+U (U = 1.7 eV on Mn) finite displacements for the vibrations and the Born charges, by forces and Berry phases, and HSE06 perturbation theory for the electronic permittivity, at 0 K, in its magnetic order and averaged over that order's domains", "program": "dft", "known_error": "In our tests of this method on magnetic insulators in which HSE06 gave a value, most of them with a U, the electronic permittivity was typically 5% from the measured one (12 crystals, whose mean errors reached 10%), and the static one typically 7% (15, many measured at room temperature, whose mean errors reached 21%)."}, "notes": ["Perturbation theory here doesn't take r²SCAN with spin, so the electronic permittivity is HSE06's, on the same structure.", "The indices and the reflectance, at normal incidence, hold well below the gap and above the vibrations, and the polarisability is by Clausius and Mossotti's relation. A single permittivity is a mean over directions, and the single index and the reflectance follow from the mean electronic permittivity. The principal indices are listed lowest first, and the birefringence is their spread.", "Tensors have x along a and y in the plane of a and b, and a Born tensor is that of the atom at its site's listed position, with a row for each direction of the field. An element's sites are numbered in the structure's order.", "The listed frequencies are harmonic, at Γ and transverse, with each degenerate set given once. Stability away from Γ wasn't calculated.", "The values leave out spin–orbit coupling.", "The remaining notes are on the crystal's structure and ground state.", "In our tests on oxides, the gap in r²SCAN with a U missed measured ones by 0.5 eV on average, and was about as often too wide as too narrow.", "r²SCAN+U can choose the wrong magnetic order, or give one to a crystal that really has none."], "structure": {"cell": {"a": 6.172, "b": 6.412, "c": 5.829}, "sites": [["Mn", "2a", 0, 0, 0], ["Al", "4l", 0, 0.5, 0.2395], ["Te", "2d", 0, 0, 0.5], ["O", "4g", 0.3037, 0, 0], ["O", "4h", 0.3097, 0, 0.5], ["O", "8n", 0, 0.1951, 0.2498]], "relaxed_in": "r²SCAN+U (U = 1.7 eV on Mn)", "starting_structure": "a calculated one from the Alexandria database"}, "values": {"static_permittivity": 12.6, "electronic_permittivity": 4.45, "ionic_permittivity": 8.1, "refractive_index": 2.11, "principal_refractive_indices": [1.91, 2.189, 2.217], "birefringence": 0.307, "reflectance_below_the_gap": 0.127, "electronic_polarisability_Å3_per_formula_unit": 14.7, "static_permittivity_tensor": [[13.5, 0, 0], [0, 11.6, 0], [0, 0, 12.5]], "electronic_permittivity_tensor": [[4.79, 0, 0], [0, 3.65, 0], [0, 0, 4.91]], "born_charges_e": [{"site": "Mn", "mean": 4.02, "tensor": [[4.74, 0, 0], [0, 2.42, 0], [0, 0, 4.92]]}, {"site": "Al", "mean": 3.59, "tensor": [[3.85, 0, 0], [0, 3.89, 0], [0, 0, 3.02]]}, {"site": "Te", "mean": 5.22, "tensor": [[5.1, 0, 0], [0, 3.3, 0], [0, 0, 7.27]]}, {"site": "O1", "mean": -2.26, "tensor": [[-3.95, 0, 0], [0, -1.26, 0], [0, 0, -1.58]]}, {"site": "O2", "mean": -2.17, "tensor": [[-2.8, 0, 0], [0, -1.42, 0], [0, 0, -2.28]]}, {"site": "O3", "mean": -1.89, "tensor": [[-1.01, 0, 0], [0, -2.03, -0.2], [0, -0.49, -2.63]]}], "infrared_active_frequencies_cm-1": [212, 257, 259, 334, 349, 362, 372, 427, 493, 503, 560, 581, 606, 643, 657, 687, 749], "permittivity_that_each_adds": [0.05, 0.35, 0.03, 1.05, 1.35, 1.28, 0.03, 0.01, 0.21, 1.95, 0.77, 0.03, 0.1, 0.12, 0.55, 0.21, 0.01], "other_optical_frequencies_cm-1": [164, 293, 315, 336, 351, 354, 456, 480, 509, 531, 600, 638, 639, 721, 774, 818], "highest_polar_longitudinal_frequency_cm-1": 875}, "ground_state": {"method": "r²SCAN+U", "program": "dft", "energy_above_hull_meV_per_atom": 40, "magnetic_order": "antiferromagnetic"}, "notes_on_the_results": {"notes": ["Of the 8.10 that the ions add to the mean permittivity, 1.95 comes from the vibration at 503 cm⁻¹ (kinetic energy 74% O and 17% Al), 1.35 from that at 349 cm⁻¹ (71% O and 21% Al) and 1.28 from that at 362 cm⁻¹ (55% O and 45% Al). The lowest vibration that adds 0.1 or more is at 257 cm⁻¹ (42% Al, 29% Te and 21% O), and adds 0.35. The polar vibrations' mean frequency, weighted by what each adds and taken over inverse squares, is 402 cm⁻¹.", "The lowest optical vibration's kinetic energy is 100% O, and the highest one's 100% O.", "The structure's symmetry forbids piezoelectricity.", "For comparison, the crystal was relaxed again and calculated wholly in PBEsol, with a U of 3.9 eV on Mn. Its volume there is 0.8% larger. Its gap on the k-mesh is then 1.14 eV. That gives a mean electronic permittivity of 5.46 and a static one of 13.7, with the lowest vibration at 149 cm⁻¹. That relaxation, and any run in PBEsol with phonons or Berry phases, count in this record's times, but not in its values."]}, "run_times": {"this_property": ["r²SCAN+U finite-difference Γ-point phonons with their ground state (24 atoms, 72 k-points, spin-polarised): 4.2 min on 16 vCPUs (AMD EPYC).", "r²SCAN+U single point with Berry-phase polarisation, 22 runs (24 atoms, 112 k-points, spin-polarised): 9 to 30 s each on 16 vCPUs (AMD EPYC), summing to 9.2 min.", "HSE06 single point (24 atoms, 24 k-points, spin-polarised): 24 s on 16 vCPUs (AMD EPYC).", "HSE06 DFPT permittivity and Born charges with their ground state (24 atoms, 24 k-points, further k-points of its own for the field's response, spin-polarised): 5.8 min on 32 vCPUs (AMD EPYC).", "PBEsol+U single point (24 atoms, 45 k-points, spin-polarised): 12 s on 4 vCPUs (AMD EPYC).", "PBEsol+U single point (24 atoms, 175 k-points, spin-polarised): 12 s on 16 vCPUs (AMD EPYC).", "PBEsol+U relaxation (24 atoms, 45 k-points, spin-polarised, 7 steps): 8 s on 16 vCPUs (AMD EPYC).", "PBEsol+U single point with band energies, 2 runs (24 atoms, 175 k-points, spin-polarised): 14 s (bands at 16 k-points) and 23 s (bands at 96 k-points) on 16 vCPUs (AMD EPYC).", "PBEsol+U DFPT Γ-point phonons, permittivity and Born charges with their ground state (24 atoms, 120 k-points, further k-points of its own for the field's response, spin-polarised): 2.7 min on 16 vCPUs (AMD EPYC).", "Together these used 7.8 vCPU-hours."]}}